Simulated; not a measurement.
{"formula": "DySBr", "space_group": "Pmmn", "property": "electronic permittivity and Born charges", "method": {"name": "HSE06 perturbation theory, with the ions held, on the structure from r²SCAN+rVV10", "program": "our DFT code", "known_error": "In our tests of HSE06 on 19 crystals without moments, the electronic permittivity was typically 2% from the measured one, and at worst 35% too low, but no tested crystal had 4f in the core."}, "notes": ["The indices and the reflectance, at normal incidence, hold well below the gap and above the vibrations, and the polarisability is by Clausius and Mossotti's relation. A single permittivity is a mean over directions, and the single index and the reflectance follow from the mean electronic permittivity. The principal indices are listed lowest first, and the birefringence is their spread.", "Tensors have x along a and y in the plane of a and b, and a Born tensor is that of the atom at its site's listed position, with a row for each direction of the field.", "The structure's stability wasn't tested in HSE06.", "The remaining notes are on the crystal's structure and ground state.", "Dy is calculated as trivalent, with its 4f electrons held in the core, so their moment and levels are left out. Its PAW file is pslibrary's, regenerated with an added f projector that was set by agreement with VASP.", "The gap in r²SCAN+rVV10 is usually too narrow, but the 4f levels that are left out, above all Pr's and Tb's, can really lie inside a wide gap, and make the real one narrower still."], "structure": {"origin_choice": 2, "cell": {"a": 4.049, "b": 5.351, "c": 7.995}, "sites": [["Dy", "2a", 0.25, 0.25, 0.1414], ["S", "2b", 0.25, 0.75, 0.0886], ["Br", "2b", 0.25, 0.75, 0.6163]], "relaxed_in": "r²SCAN+rVV10", "starting_structure": "a calculated one from the Materials Project"}, "values": {"electronic_permittivity": 4.23, "refractive_index": 2.06, "principal_refractive_indices": [1.913, 2.111, 2.142], "birefringence": 0.229, "reflectance_below_the_gap": 0.12, "electronic_polarisability_Å3_per_formula_unit": 10.7, "electronic_permittivity_tensor": [[4.46, 0, 0], [0, 4.59, 0], [0, 0, 3.66]], "born_charges_e": [{"site": "Dy", "mean": 3.65, "tensor": [[4.15, 0, 0], [0, 4.11, 0], [0, 0, 2.69]]}, {"site": "S", "mean": -2.4, "tensor": [[-2.29, 0, 0], [0, -3.55, 0], [0, 0, -1.35]]}, {"site": "Br", "mean": -1.25, "tensor": [[-1.86, 0, 0], [0, -0.56, 0], [0, 0, -1.35]]}]}, "ground_state": {"method": "r²SCAN+rVV10", "program": "our DFT code", "energy_above_hull_meV_per_atom": 0, "magnetic_order_without_4f_moments": "none"}, "notes_on_the_results": {"notes": ["The field's first k-mesh was too coarse, so HSE06's response is from a finer one.", "Light that passes straight through the layers has indices of 2.111 and 2.142, which differ by 0.031."]}, "run_times": {"this_property": ["Our DFT code, HSE06 single point (6 atoms, 18 k-points): 19 s on 16 vCPUs (AMD EPYC).", "Our DFT code, HSE06 DFPT permittivity and Born charges with their ground state (6 atoms, 18 k-points): 3.1 min on 16 vCPUs (AMD EPYC).", "Our DFT code, HSE06 DFPT permittivity and Born charges with their ground state (6 atoms, 64 k-points, 64-point k-mesh for the field's response in a reduced basis, 768-point k-mesh for the sum of the electric susceptibility, 3×3×3 k-mesh for the exact exchange in that response): 13 min on 32 vCPUs (AMD EPYC).", "Together these used 7.8 vCPU-hours."]}}